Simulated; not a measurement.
{"formula": "V2CrRh", "space_group": "P4/mmm", "property": "optical response and colour of a metal", "method": {"name": "r²SCAN", "program": "dft", "known_error": "In our tests on 21 metals, its reflectance near 633 nm missed the measured one by 4 percentage points in the median, but by 19 to 28 in copper, TiN and AuAl₂, and in an earlier test by 38 in VN."}, "notes": ["The spectrum is that of independent particles, without local fields or spin–orbit coupling. The free electrons' damping isn't calculated, but taken as 0.1 eV. The transitions between bands are smeared by 0.1 eV, and their lifetimes, which would smooth peaks and dips, are left out.", "A reflectance is a flat surface's at normal incidence, and the colour is that of its mirror reflection in daylight. They and ε are means over polarisations. The film is free-standing and has that mean ε, and the sunlight is AM1.5G. The sphere is far smaller than the wavelength, and a value for a range is a mean over photon energy. The dip is the lowest clear local minimum from 390 to 750 nm, and its place is only rough.", "These are the figures of the magnetic order that is given, and can change much with that order. The plasma energy and colour can be far off if the moments are false.", "The lowest plasmon is taken as the first energy at which ε₁ rises through zero with an ε₂ under 2, or under 5 if that zero is sharp. The strongest peak of energy loss can lie far higher. Over 8 eV ε₁ often grazes zero, so the plasmon can be many eV wide, and another zero could have counted. Its energy hasn't been tested against measurement.", "The remaining notes are on the crystal's structure and ground state.", "r²SCAN puts the magnetic metals Cr, Fe and Co too low in energy beside many of their compounds, so one that has been made can seem unstable, most of all where that element is among its competing phases.", "r²SCAN can give a metal moments that are too large, or that the real one lacks, and can choose the wrong order."], "caution": "The crystal's structure or ground state is in some doubt; see the notes after the results.", "values": {"unscreened_plasma_energy_of_free_electrons_eV": 3.76, "least_unscreened_plasma_energy_over_polarisations_eV": 3.45, "polarisation_of_plasmon_and_onset": "across c", "lowest_plasmon_eV": 10.53, "interband_onset_eV": null, "reflectance_percent": {"450 nm": 59, "550 nm": 57, "633 nm": 59, "650 nm": 59}, "permittivity_at_633_nm": {"ε1": 3.5, "ε2": 31}, "dip_in_reflectance": {"wavelength_nm": 550, "reflectance_percent": 57}, "interband_ε2": {"0.5 eV": 106, "0.75 eV": 51, "1 eV": 36, "1.25 eV": 34, "1.5 eV": 35, "2 eV": 30, "3 eV": 26, "5 eV": 11}, "colour_CIELAB": {"L*": 80, "a*": 1, "b*": -1, "C*": 2}, "sunlight_absorbed_by_an_opaque_piece_percent": 38, "daylight_through_a_10_nm_film_percent": 14, "width_of_hyperbolic_range_eV": 0.0, "absorption_of_a_small_sphere_in_water_um2_per_um3": {"400 to 700 nm": 8.8, "700 to 1350 nm": 3.8}, "mean_interband_ε2_from_800_to_2500_nm": 46}, "structure": {"cell": {"a": 2.954, "c": 6.023}, "sites": [["V", "2g", 0, 0, 0.2362], ["Cr", "1c", 0.5, 0.5, 0], ["Rh", "1d", 0.5, 0.5, 0.5]], "relaxed_in": "r²SCAN", "starting_structure": "a calculated one from the Alexandria database"}, "ground_state": {"method": "r²SCAN", "program": "dft", "energy_above_hull_meV_per_atom": 51, "magnetic_order": "ferrimagnetic"}, "notes_on_the_results": {"notes": ["The free electrons' plasma energy is 3.76 eV (3.9 across c and 3.5 along c). The plasmon is given for light polarised across c, where the crystal conducts best. That polarisation's ε₁ first rises through zero at 1.13 eV, but with an ε₂ of 35 that is too damped to count as a plasmon. The lowest zero that is sharp, or has little loss, is the plasmon at 10.53 eV.", "For light polarised across c, the ε₂ of the transitions between bands is already over 1 at 0.3 eV, the lowest energy that is looked at, so no onset is given. A clear window, in which it stays under 1 just above the plasmon, is looked for only where the plasmon lies under 5 eV.", "At 633 nm, depending on the polarisation, it reflects 60% across c and 56% along c, a contrast of 3 points by the unrounded values.", "The absorption of a small sphere of it in water has no strong, clear peak between 0.5 and 5 eV, but rises to 38 μm² per μm³ by 5 eV. The sphere's plasmon needs ε₁ near −3.5 and a small ε₂.", "From 2.62 eV to 3.24 eV, ε₁ is negative for one polarisation and positive for another, and that is the widest of several such stretches. But to count as hyperbolic it has to be larger in size than ε₂ in both, and no such range is 0.05 eV wide. Within that stretch it comes nearest at 2.80 eV, where ε is −2.2 + 27i across c and 3.6 + 28i along c.", "The remaining notes are on the crystal's structure and ground state.", "Against the structure on which the magnetic orders were first compared, the lowest one's relaxation strains the crystal by up to 1.2% and shifts atoms by up to 0.05 Å."]}, "run_times": {"this_property": ["r²SCAN single point with independent-particle optics (4 atoms, 3,872 k-points, 968-point k-mesh for the optics, 69 bands, k·p interpolation between the k-points, spin-polarised): 78 s on 4 vCPUs (AMD EPYC)."]}}